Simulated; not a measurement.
{"formula": "Ba2Bi2O5", "space_group": "P2_1/c", "property": "electronic permittivity and Born charges", "method": {"name": "HSE06 perturbation theory, with the ions held, on the structure from r²SCAN", "program": "dft", "known_error": "In our tests of HSE06 on 19 crystals without moments, the electronic permittivity was typically 2% from the measured one, and at worst 35% too low."}, "notes": ["The indices and the reflectance, at normal incidence, hold well below the gap and above the vibrations, and the polarisability is by Clausius and Mossotti's relation. A single permittivity is a mean over directions, and the single index and the reflectance follow from the mean electronic permittivity. The principal indices are listed lowest first, and the birefringence is their spread.", "Tensors have x along a and y in the plane of a and b, and a Born tensor is that of the atom at its site's listed position, with a row for each direction of the field. An element's sites are numbered in the structure's order.", "The structure's stability wasn't tested in HSE06.", "The values leave out spin–orbit coupling.", "The remaining notes are on the crystal's structure and ground state.", "With spin–orbit coupling a gap in r²SCAN is usually too narrow, so it needn't be nearer the real one than the gap without."], "values": {"electronic_permittivity": 4.53, "refractive_index": 2.13, "principal_refractive_indices": [2.051, 2.105, 2.225], "birefringence": 0.174, "reflectance_below_the_gap": 0.13, "electronic_polarisability_Å3_per_formula_unit": 21.9, "electronic_permittivity_tensor": [[4.32, 0, -0.27], [0, 4.43, 0], [-0.27, 0, 4.84]], "born_charges_e": [{"site": "Ba", "mean": 2.84, "tensor": [[3.1, 0.03, 0.19], [0.14, 2.95, 0.12], [0.15, 0.07, 2.46]]}, {"site": "Bi", "mean": 3.53, "tensor": [[3.03, 0.16, -0.91], [0.88, 3.46, -0.7], [-1.11, -0.57, 4.08]]}, {"site": "O1", "mean": -2.82, "tensor": [[-2.73, 0.95, 1.3], [0.87, -2.28, -1.01], [1.13, -0.98, -3.44]]}, {"site": "O2", "mean": -2.6, "tensor": [[-2.28, 0.1, 0.19], [0.21, -2.47, 0.94], [0.29, 0.87, -3.05]]}, {"site": "O3", "mean": -2.35, "tensor": [[-2.49, -0.69, -0.12], [-0.65, -2.8, -0.14], [0.11, 0.19, -1.78]]}]}, "structure": {"cell": {"a": 7.415, "b": 7.545, "c": 6.166, "beta": 100.36}, "sites": [["Ba", "4e", 0.3662, 0.0758, 0.2245], ["Bi", "4e", 0.1295, 0.6199, 0.2298], ["O", "2a", 0, 0, 0], ["O", "4e", 0.3091, 0.7316, 0.961], ["O", "4e", 0.3139, 0.0875, 0.7569]], "relaxed_in": "r²SCAN", "starting_structure": "a calculated one from the Materials Project"}, "ground_state": {"method": "r²SCAN", "program": "dft", "energy_above_hull_meV_per_atom": 0, "magnetic_order": "none"}, "notes_on_the_results": {"notes": ["The field's k-mesh was a little too coarse. So the response is corrected by two thirds of the change that r²SCAN shows from that mesh to a converged one, since HSE06's electronic permittivity changed by about that share in our tests. Uncorrected, its mean is 4.46.", "The remaining notes are on the crystal's structure and ground state.", "Without spin–orbit coupling, a wide gap in r²SCAN of an oxide of Bi is typically within about 10% of the measured edge of absorption."]}, "run_times": {"this_property": ["HSE06 single point (18 atoms, 12 k-points): 29 s on 16 vCPUs (AMD EPYC).", "HSE06 DFPT permittivity and Born charges with their ground state (18 atoms, 12 k-points): 6.8 min on 16 vCPUs (AMD EPYC).", "r²SCAN DFPT permittivity and Born charges with their ground state (18 atoms, 12 k-points): 31 s on 16 vCPUs (AMD EPYC).", "r²SCAN DFPT permittivity and Born charges with their ground state (18 atoms, 48 k-points, 288-point k-mesh for the field's response in a reduced basis): 81 s on one H100 GPU.", "Together these used 2.1 vCPU-hours and 81 s of an H100."]}}